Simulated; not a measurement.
{"formula": "CoMn3O8", "space_group": "R-3m", "property": "band gap", "method": {"name": "HSE06, without phonons or spin–orbit coupling", "program": "dft", "known_error": "In our tests on 44 magnetic insulators of 3d metals, HSE06 missed the measured gap, mostly an edge of absorption, by 0.7 eV on average, and was usually too wide."}, "notes": ["The least direct gap is taken within one spin.", "HSE06's band edges were sought on its k-mesh, at points where the ground state's bands lie at or near their edges, and where its own levels pointed to a narrower gap. So a place that symmetry doesn't fix is usually taken from those bands, and is only rough.", "Excitations within a partly filled d shell can absorb light far below this gap.", "Coordinates of k are in the reciprocal axes of the conventional cell.", "The remaining notes are on the crystal's structure and ground state.", "r²SCAN+U can choose the wrong magnetic order, or give one to a crystal that really has none."], "structure": {"cell": {"a": 5.716, "c": 13.692}, "sites": [["Co", "3a", 0, 0, 0], ["Mn", "9d", 0.5, 0, 0.5], ["O", "6c", 0, 0, 0.2367], ["O", "18h", 0.1468, 0.8532, 0.0869]], "relaxed_in": "r²SCAN+U (U = 2.3 eV on Co and 1.7 eV on Mn)", "starting_structure": "a calculated one from the Alexandria database"}, "values": {"band_gap_eV": 2.65, "gap_type": "between opposite spins", "valence_top_at": "near k = (0.25, 0.25, 0)", "conduction_bottom_at": "Γ", "least_direct_gap_eV": 2.7, "least_direct_gap_at": "Γ", "sizes_of_the_largest_moments_within_atomic_spheres_μB": {"Mn": 2.69, "Co": 1.04}}, "ground_state": {"method": "r²SCAN+U", "program": "dft", "energy_above_hull_meV_per_atom": 117, "band_gap_eV": 1.59, "magnetic_order": "ferromagnetic"}, "notes_on_the_results": {"notes": ["The valence top is in the majority spin, and the conduction bottom in the other.", "The remaining notes are on the crystal's structure and ground state.", "Another structure of this formula, one from the Materials Project in space group R-3m too but with its atoms arranged differently, lies 25 meV per atom below the crystal."]}, "run_times": {"this_property": ["HSE06 single point with band energies (12 atoms, 4×4×4 k-mesh, bands at 2 k-points, spin-polarised): 30 s on 16 vCPUs (AMD EPYC)."]}}